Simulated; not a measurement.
{"formula": "GaPO4", "space_group": "C222_1", "property": "band gap under pressure", "method": {"name": "r²SCAN, from cells of slightly less and more volume with the shape and atoms relaxed, at 0 K", "program": "dft", "known_error": "In our tests of r²SCAN on nine mostly stiff crystals without moments, the gap's dE/d ln V was on average 1.0 eV from the measured one and its dE/dP 7 meV per GPa, though a soft crystal's error per GPa can be many times that."}, "notes": ["The remaining notes are on the crystal's structure and ground state.", "A real form can lie above another if it is made at high pressure or temperature. DFT can also misrank two forms, as r²SCAN puts rutile above anatase, and hcp Co above bcc.", "The gap in r²SCAN is typically 20 to 30% too narrow, by our tests."], "caution": "Some of these results are doubtful; see the notes after them.", "structure": {"cell": {"a": 6.963, "b": 6.986, "c": 6.887}, "sites": [["Ga", "4a", 0.1842, 0, 0], ["P", "4b", 0, 0.3198, 0.25], ["O", "8c", 0.0272, 0.1984, 0.0664], ["O", "8c", 0.1773, 0.4463, 0.2827]], "relaxed_in": "r²SCAN", "starting_structure": "a measured one from the Crystallography Open Database"}, "values": {"gap_slope_with_pressure_meV_per_GPa": 27.9, "gap_slope_with_log_volume_eV": -0.53, "least_direct_gap_slope_with_log_volume_eV": -0.53, "hydrostatic_bulk_modulus_GPa": 19.2}, "ground_state": {"method": "r²SCAN", "program": "dft", "energy_above_hull_meV_per_atom": 8, "band_gap_eV": 5.36, "magnetic_order": "none"}, "notes_on_the_results": {"notes": ["With 2% less and more volume (steps of 0.02 in ln V), and the shape and atoms relaxed, the pressure changes by +0.40 and −0.37 GPa, which is a bulk modulus of 19.2 GPa. Each 1% of volume changes a by 0.31%, b by 0.29% and c by 0.39%.", "The r²SCAN gap changes by +10 meV when squeezed and by −12 meV when stretched, so dE/d ln V is −0.53 eV and dE/dP is 27.9 meV per GPa.", "The gap stays direct, so the least direct gap has nearly the same slope.", "A slope of under 1 eV in the volume is within the method's error, so even its sign is unsure.", "The remaining notes are on the crystal's structure and ground state.", "The crystal lies 8 meV per atom above another structure of this formula, a measured one (COD 1518035) in space group P3_121."]}, "run_times": {"this_property": ["r²SCAN relaxation in a fixed cell, 6 runs (12 atoms, 216 k-points): from 8 s (2 steps) to 18 s (5 steps) on 16 vCPUs (AMD EPYC), summing to 87 s.", "r²SCAN single point with band energies, 3 runs (12 atoms, 72 k-points): from 17 s to 18 s (both of those: bands at 42 k-points) on 4 vCPUs (AMD EPYC), summing to 52 s.", "Together these used 27 vCPU-minutes."]}}